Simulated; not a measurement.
{"formula": "LaPtZn4", "space_group": "Pmma", "property": "optical response and colour of a metal", "method": {"name": "r²SCAN", "program": "dft", "known_error": "In our tests on 21 metals, its reflectance near 633 nm missed the measured one by 4 percentage points in the median, but by 19 to 28 in copper, TiN and AuAl₂, and in an earlier test by 38 in VN."}, "notes": ["The spectrum is that of independent particles, without local fields or spin–orbit coupling. The free electrons' damping isn't calculated, but taken as 0.1 eV. The transitions between bands are smeared by 0.1 eV, and their lifetimes, which would smooth peaks and dips, are left out.", "A reflectance is a flat surface's at normal incidence, and the colour is that of its mirror reflection in daylight. They and ε are means over polarisations. The film is free-standing and has that mean ε, and the sunlight is AM1.5G. The sphere is far smaller than the wavelength, and a value for a range is a mean over photon energy. The dip is the lowest clear local minimum from 390 to 750 nm, and its place is only rough.", "r²SCAN misplaces the f levels of La, so the transitions from or to them are unreliable.", "The lowest plasmon is taken as the first energy at which ε₁ rises through zero with an ε₂ under 2, or under 5 if that zero is sharp. The strongest peak of energy loss can lie far higher. Over 8 eV ε₁ often grazes zero, so the plasmon can be many eV wide, and another zero could have counted. Its energy hasn't been tested against measurement."], "values": {"unscreened_plasma_energy_of_free_electrons_eV": 3.97, "least_unscreened_plasma_energy_over_polarisations_eV": 3.3, "polarisation_of_plasmon_and_onset": "along b", "lowest_plasmon_eV": 12.88, "interband_onset_eV": null, "reflectance_percent": {"450 nm": 53, "550 nm": 56, "633 nm": 53, "650 nm": 54}, "permittivity_at_633_nm": {"ε1": -1.2, "ε2": 18}, "dip_in_reflectance": {"wavelength_nm": 620, "reflectance_percent": 53}, "interband_ε2": {"0.5 eV": 83, "0.75 eV": 53, "1 eV": 35, "1.25 eV": 23, "1.5 eV": 20, "2 eV": 18, "3 eV": 10, "5 eV": 7.4}, "plasmonic_quality_−ε1/ε2_at_633_nm": 0.07, "colour_CIELAB": {"L*": 79, "a*": -4, "b*": 2, "C*": 5}, "sunlight_absorbed_by_an_opaque_piece_percent": 39, "daylight_through_a_10_nm_film_percent": 24, "width_of_hyperbolic_range_eV": 0.0, "absorption_of_a_small_sphere_in_water_um2_per_um3": {"400 to 700 nm": 20, "700 to 1350 nm": 6.0}, "mean_interband_ε2_from_800_to_2500_nm": 39}, "structure": {"cell": {"a": 7.457, "b": 4.259, "c": 7.142}, "sites": [["La", "2e", 0.25, 0, 0.3781], ["Pt", "2e", 0.25, 0, 0.7825], ["Zn", "2a", 0, 0, 0], ["Zn", "2f", 0.25, 0.5, 0.0353], ["Zn", "4j", 0.0609, 0.5, 0.6986]], "relaxed_in": "r²SCAN", "starting_structure": "a calculated one from the Alexandria database"}, "ground_state": {"method": "r²SCAN", "program": "dft", "energy_above_hull_meV_per_atom": 89, "magnetic_order": "none"}, "notes_on_the_results": {"notes": ["The free electrons' plasma energy is 3.97 eV (3.3 along a, 5.0 along b and 3.4 along c). The plasmon is given for light polarised along b, where the crystal conducts best. That polarisation's ε₁ first rises through zero at 3.40 eV, but with an ε₂ of 6.4 that is too damped to count as a plasmon. The lowest zero that is sharp, or has little loss, is the plasmon at 12.88 eV.", "For light polarised along b, the ε₂ of the transitions between bands is already over 1 at 0.3 eV, the lowest energy that is looked at, so no onset is given. A clear window, in which it stays under 1 just above the plasmon, is looked for only where the plasmon lies under 5 eV.", "At 633 nm, by axis, ε is −2.2 + 14i along a, −2.2 + 14i along b and 0.83 + 25i along c. Depending on the polarisation, it reflects 51% along a, 51% along b and 57% along c, a contrast of 5 points by the unrounded values.", "The absorption of a small sphere of it in water has no strong, clear peak between 0.5 and 5 eV, but rises to 71 μm² per μm³ by 5 eV. The sphere's plasmon needs ε₁ near −3.5 and a small ε₂.", "From 3.40 eV to 4.28 eV, ε₁ is negative for one polarisation and positive for another, and that is the widest of several such stretches. But to count as hyperbolic it has to be larger in size than ε₂ in both, and no such range is 0.05 eV wide. Within that stretch it comes nearest at 3.72 eV, where ε is −0.09 + 8.0i along a, 3.1 + 8.2i along b and −3.0 + 9.5i along c."]}, "run_times": {"this_property": ["r²SCAN single point with independent-particle optics (12 atoms, 240 k-points, 60-point k-mesh for the optics, 180 bands, k·p interpolation between the k-points): 2.7 min on 4 vCPUs (Intel Xeon)."]}}